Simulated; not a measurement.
{"formula": "NaRuF6", "space_group": "R-3", "property": "magnetocrystalline anisotropy and orbital moments", "method": {"name": "r²SCAN with spin–orbit coupling, in the projected form, by second variation", "program": "dft", "known_error": "On insulators with first-row d³ or high-spin d⁵ ions in our tests, it missed the measured anisotropy by up to 0.35 meV per magnetic atom. On eight of those in the DFT code, second variation missed by up to 0.13 meV, which was half of that crystal's measured value, and gave the wrong sign for one with a tiny anisotropy. r²SCAN has no unique form for spins that can tilt. On 60 random magnets with small cells, in the DFT code but with older PAW data and coarser k-meshes, the spin–orbit part in its multicollinear form, which we trust less, differed from the projected form's by a median of 21%, and had the other sign for 6. In the projected form, second variation came within 10% of self-consistent runs for 56 of the 58 of those that had both."}, "notes": ["These values belong to the calculated collinear order, which may well not be the real one, and another order would have others.", "With 4d and 5d ions we have set three insulators against measurements, whose sizes are uncertain by a factor of two or three. For SrRu₂O₆ and NaOsO₃ r²SCAN gave the measured easy axis, but a smaller size, by up to about five times, or fifteen with canting left out. For (NH₄)₂ReF₆, with rubidium standing in for its ammonium, it gave about twice the size that a powder's susceptibility suggests, and the other sign.", "The anisotropy is for 0 K, and includes the dipolar energy. We haven't tested the orbital moments against measurements.", "The remaining notes are on the crystal's structure and ground state.", "r²SCAN can choose the wrong magnetic order, or give one to a crystal that really has none."], "caution": "The crystal's structure or ground state is in some doubt; see the notes after the results.", "structure": {"cell": {"a": 5.233, "c": 14.731}, "sites": [["Na", "3a", 0, 0, 0], ["Ru", "3b", 0, 0, 0.5], ["F", "18f", -0.0119, 0.2843, 0.4264]], "relaxed_in": "r²SCAN", "starting_structure": "a guess, made by putting other elements into another crystal's structure, and relaxing or resizing it with learned potentials"}, "values": {"anisotropy_constant_MJ_per_m3": -0.28, "anisotropy_energy_meV_per_magnetic_atom": -0.21, "easy_plane_at_right_angles_to": "[−0.05 −0.05 1]", "direction_is_clear_of_the_known_error": false, "orbital_moments_μB": {"spins along [−0.05 −0.05 1]": {"Ru": -0.029, "F": 0.004}, "spins along [−0.09 1 0]": {"Ru": -0.03, "F": 0.004}}}, "ground_state": {"method": "r²SCAN", "program": "dft", "energy_above_hull_meV_per_atom": 0, "magnetic_order": "antiferromagnetic"}, "notes_on_the_results": {"notes": ["In the calculated order, spins are opposed in 2/3 of the Ru–Ru pairs at 5.23 Å and in 2/3 at 5.77 Å. The real crystal's pattern can be another.", "Spin–orbit coupling is added to the collinear state by second variation. In r²SCAN the spin moments within atomic spheres are Ru ±1.63, F ±0.12 μB. Without spin–orbit coupling, and on a rough k-mesh, the gap is about 2.2 eV.", "The spins come out lying in the plane at right angles to [−0.05 −0.05 1]. Along [−0.05 −0.05 1] they cost 0.205 meV per magnetic atom more, so K = −0.282 MJ/m³. In our tests on insulators semilocal functionals have missed by as much as this K, so which direction is easiest is in some doubt. The order has less symmetry than the crystal, and this is for the domain whose spins are reversed by the shortest step along [110] and kept by that along b.", "In meV per magnetic atom, the energy along [−0.09 1 0] less that along [−0.05 −0.05 1] is made of −0.200 from spin–orbit coupling in second variation and −0.005 from the dipolar fields between the atoms (without a sample's shape). Half the change in each element's spin–orbit energy is Na +0.000, Ru −0.194, F −0.008. That splits what two elements cause together equally between them, and would add up to the first part if second order were exact.", "Orbital moments are means over a site's atoms, projected on orthogonalised (Löwdin) atomic orbitals, in second variation, and positive where parallel to the atom's spin.", "The dipolar part is summed over the spin density of the run without spin–orbit coupling. It leaves out each atom's field on itself, taking an atom to be all the points that lie nearest to it. With touching spheres as the atoms, it would be −0.006 meV per magnetic atom, in place of −0.005.", "In its projected form, r²SCAN sees the spin density only along the direction that is being tested, so a tilt of the spins away from that direction has no exchange field.", "The finest k-mesh has 384 points, with a smearing of 0.05 eV. The directions are compared by their free energies at that smearing. The PAW data and the cutoff, of 627 eV, are the defaults of the DFT code.", "The remaining notes are on the crystal's structure and ground state.", "Without a U, the gap in r²SCAN of a compound with moments on an open d shell can be several times too narrow.", "The ground state leaves out spin–orbit coupling, which is strong on Ru, and can change or remove the moments, and with them the order and any gap."]}, "run_times": {"this_property": ["r²SCAN single point (16 atoms, 48 k-points, spin-polarised): 20 s on 4 vCPUs (Intel Xeon).", "NumPy and SciPy, dipolar sum over the spin density: 9 s on 4 vCPUs (Intel Xeon).", "r²SCAN single point with force-theorem magnetic anisotropy, continued from the converged state, 2 runs (16 atoms, 48 k-points, spin-polarised): 1.9 min and 6.1 min (384-point k-mesh for the non-self-consistent bands) on 4 vCPUs (Intel Xeon).", "Together these used 34 vCPU-minutes."]}}